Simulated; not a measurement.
{"formula": "YCuAuIn", "space_group": "F-43m", "property": "Bader charges", "method": {"name": "r²SCAN, with Bader's analysis of the density", "program": "our DFT code", "known_error": "In our tests on over 100 crystals, our DFT code's and VASP's mean charges of an element differed by 0.01 e in the median, and by about 0.3 e at most, in perchlorates, where our DFT code's match a calculation with all the electrons."}, "notes": ["A Bader charge is not an oxidation state: in a salt it's usually smaller, and in an alloy it also counts how the atoms share the space.", "Our own script averages the atoms' charges, and gives any maximum of the density on a bond between two like atoms of a non-metal or metalloid to those atoms.", "Electrons between the atoms, as in an electride, count as an atom's unless the density has a maximum there.", "The values leave out spin–orbit coupling."], "values": {"mean_charges_e": {"Y": 1.69, "Cu": -0.51, "Au": -1.31, "In": 0.14}, "mean_basin_volumes_Å3": {"Y": 14.7, "Cu": 17.9, "Au": 25.3, "In": 20.5}}, "structure": {"cell": {"a": 6.792}, "sites": [["Y", "4a", 0, 0, 0], ["Cu", "4c", 0.25, 0.25, 0.25], ["Au", "4d", 0.75, 0.75, 0.75], ["In", "4b", 0.5, 0.5, 0.5]], "relaxed_in": "r²SCAN", "starting_structure": "a calculated one from the Open Quantum Materials Database"}, "ground_state": {"method": "r²SCAN", "program": "our DFT code", "energy_above_hull_meV_per_atom": 98, "magnetic_order": "none"}, "run_times": {"this_property": ["Our DFT code, r²SCAN single point with Bader charges (4 atoms, 14×14×14 k-mesh): 15 s on 4 vCPUs (AMD EPYC)."]}}